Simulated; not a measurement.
{"step": "Si2H6* → 2 SiH3*", "covered_by": "Si*, 21 in the cell, or 13.7 a nm²", "face": "NbSi₂(10-12)", "about": "Part of a network of reactions for the thermal atomic layer deposition of NbSi2 on itself. The slab was cut from the crystal at rev-vdW-DF2's lattice (a = 4.810, c = 6.607 Å), and is 7.6 Å thick, with its lowest 52% of atoms held and Si outermost. In rev-vdW-DF2 it had the lowest surface energy, by only 1 to 3%, of 24 endings of 6 low-index faces that aren't polar, each in its smallest cell, at chemical potentials midway between those of the film's equilibria with its two neighbouring solids. In rev-vdW-DF2's tests of this slab with Cl, CO and an adatom, a finer k-mesh than the energies' moved an energy of adsorption by up to 0.006 eV (0.5%), a wider cell (where the site was the same) by 0.01 eV (1.0%), and more held layers by 0.03 eV (2.5%), where the percentages are of those energies' mean size.", "method": "Plane-wave PAW DFT in our DFT code. rev-vdW-DF2 made the structures and vibrations, from starts that learned potentials proposed, and r²SCAN+rVV10, optB88-vdW and RPBE are single points on those structures. optB88-vdW is close kin to rev-vdW-DF2, so their agreement shows little. RPBE has no dispersion, so it binds large fragments too weakly, to the slab and to each other. A star marks what is adsorbed. Energies are electronic, with no zero-point energy unless they say so. PET-MAD ran with D3 dispersion. The slab is Nb27Si60, with its lowest 45 atoms held, in a cell of 1.53 nm² by 27.5 Å, with a dipole correction. Its k-mesh is 2×2 shifted for structures and 3×3 shifted for energies, which are extrapolated from a Gaussian smearing of 0.2 eV. Each energy had a search for lower electronic states. rev-vdW-DF2's also tested for a magnet, and the other methods have spin only where it found one. In a bond or a structure the slab's atoms are marked (s) and the layer's (l), and z is from the slab's highest atom under the layer alone. Atoms count as bonded within 1.22 times the sum of their covalent radii plus 0.1 Å, and hollows of different stacking aren't told apart. Wavenumbers are with the slab held still, so by the reduced mass the stretch of a bond to one of its atoms is too low, by up to about half where that atom is much the lighter. The layer is held still too, so the stretch of a heavy atom's bond to one of its light atoms can be several times too low. The layer serves as the surface. Its atoms stay near their places in the lowest arrangement found in which all touch the slab, and none of the slab's moves by over about 1.8 Å. Each energy is taken against that layer alone. Whatever the equation names is added to the whole layer. Whether such a layer would form, or last at a process's temperature, isn't tested here. Each reactant and product is at its lowest found, in a cell of its own with the whole layer. But Si2H6* was sought by landing the free molecule, so a lower form may lie behind a barrier. A path may pass through such a form, and the values still count from the given one.", "the_layer_alone_in_rev-vdW-DF2": {"copies_by_their_bonds": {"Si to 1 Nb and 1 Si": 9, "Si to 1 Si": 4, "Si to 2 Nb and 2 Si": 2, "Si to 1 Nb and 3 Si": 2, "Si to 1 Nb and 2 Si": 2, "Si to 2 Nb and 1 Si": 1, "Si to 2 Si": 1}, "contacts_of_bonding_length_between_copies": {"Si–Si": 29}}, "search": "The learned potential PET-MAD began 18 scans and 40 guesses with the bonds half made, and refined the lowest. DFT tried 3 of its lowest paths, and a lower one may exist. Moves between sites are taken to be faster than the step.", "known_errors": ["Against 15 barriers of small molecules on Ru, Rh, Ir and NiAl, derived from measurements (three are those of functionals that match molecular beams, one of them RPBE), the mean absolute error was 0.41 eV (46% of the mean size) in rev-vdW-DF2, 0.50 (55%) in r²SCAN+rVV10, 0.35 (39%) in optB88-vdW and 0.16 (18%) in RPBE. On average rev-vdW-DF2 put the 7 from the gas 0.56 eV (77%) too low, the 5 splittings on the surface 0.29 eV (31%) too low and the 3 recombinations 0.28 eV (22%) too high. In rev-vdW-DF2, 29 differences between them of over 0.2 eV (0.87 on average) were 58% off, and 86% had the right sign. So rev-vdW-DF2 missed our pass mark (0.2 eV and 25%, with differences under 50% off and 85% right in sign). RPBE met it. Trends between faces are barely tested. No measured case had a halogen, a precursor or a large ligand, or was on Mo or a silicide.", "That check is of clean faces. Among spectators only two values were checked, water's binding among O on Ru and CO's barrier to burning among O on Rh (with 0.44 of a layer, against the measured 0.5), and the mean absolute error was 0.18 eV (20% of the mean size) in rev-vdW-DF2, 0.33 (37%) in r²SCAN+rVV10, 0.18 (21%) in optB88-vdW and 0.27 (30%) in RPBE. These are too few for a pass.", "A lower arrangement may exist. A fragment that is no step's reactant has seldom had such a start.", "Of 161 random states and tops on covered faces, a search twice as long from another seed found one lower by over 0.1 eV for 29 (18%), by 1.12 eV at most, and only a higher one for 25. It found one for 1 of the 2 that had none.", "In 14 random cases with no spin in the narrower cells, VASP's r²SCAN+rVV10 gave the saddles' heights over their two ends within 0.008 eV of this program's on average (1.0% of their mean size), and 0.04 eV at worst."], "outcome": "The top is a saddle that was converged on DFT's forces, with a negative curvature along its mode. DFT relaxations from its two sides gave the structures before and after it. Those could stop at 0.05 eV/Å, so either may be a shelf and no true minimum.", "top_above_the_reactants_eV": {"covered": {"rev-vdW-DF2": 0.96, "r²SCAN+rVV10": 0.92, "optB88-vdW": 1.05, "RPBE": 1.16, "range": "0.24 eV, 23% of their mean size (0.13 eV without RPBE)"}, "clean": {"rev-vdW-DF2": 0.22, "r²SCAN+rVV10": 0.22, "optB88-vdW": 0.29, "RPBE": 0.33}}, "top_above_the_free_molecule_eV": {"covered": {"rev-vdW-DF2": 0.51, "r²SCAN+rVV10": 0.49, "optB88-vdW": 0.51, "RPBE": 1.44, "range": "0.95 eV, 129% of their mean size (0.02 eV without RPBE)", "signs": "agree"}, "clean": {"rev-vdW-DF2": -0.75, "r²SCAN+rVV10": -0.77, "optB88-vdW": -0.53, "RPBE": 0.19}}, "top_above_the_products_eV": {"covered": {"rev-vdW-DF2": 1.96, "r²SCAN+rVV10": 2.14, "optB88-vdW": 2.12, "RPBE": 2.29, "range": "0.33 eV, 16% of their mean size (0.18 eV without RPBE)"}, "clean": {"rev-vdW-DF2": 1.18, "r²SCAN+rVV10": 1.31, "optB88-vdW": 1.31, "RPBE": 1.12}}, "reaction_energy_eV": {"covered": {"rev-vdW-DF2": -1.01, "r²SCAN+rVV10": -1.22, "optB88-vdW": -1.07, "RPBE": -1.13, "range": "0.21 eV, 19% of their mean size (0.21 eV without RPBE)", "signs": "agree"}, "clean": {"rev-vdW-DF2": -0.96, "r²SCAN+rVV10": -1.08, "optB88-vdW": -1.01, "RPBE": -0.79}}, "rise_of_the_top_from_the_clean_face_eV": {"rev-vdW-DF2": 1.26, "r²SCAN+rVV10": 1.27, "optB88-vdW": 1.04, "RPBE": 1.25, "range": "0.23 eV, 19% of their mean size (0.23 eV without RPBE)", "signs": "agree"}, "rates": {"about": "By transition-state theory, at kT/h over the highest in free energy of the top and the two sides, with no tunnelling, diffusion or count of equivalent paths. Where two fragments meet, a constant is per site, and is to be multiplied by both coverages. The adsorbate's atoms vibrate harmonically on a rigid slab, with imaginary modes and those under 50 cm⁻¹ raised to that, which understates the entropy of what is loosely bound. They leave out the layer's own vibrations and the entropy of its arrangements.", "°C": [200, 300, 400], "forward": {"rev-vdW-DF2_zero_point_change_to_the_top_eV": -0.05, "rev-vdW-DF2_prefactor_over_the_top_at_300_°C_per_s": "3.4e+11", "log10_rate_constant_per_s": {"rev-vdW-DF2": [1.8, 3.6, 4.8], "r²SCAN+rVV10": [2.3, 3.9, 5.1], "optB88-vdW": [0.9, 2.7, 4.1], "RPBE": [-0.3, 1.8, 3.2], "range": [2.6, 2.1, 1.9], "range_without_RPBE": [1.4, 1.2, 1.0]}}, "backward": {"rev-vdW-DF2_zero_point_change_to_the_top_eV": -0.05, "rev-vdW-DF2_prefactor_over_the_top_at_300_°C_per_s": "7.7e+11", "log10_rate_constant_per_s": {"rev-vdW-DF2": [-8.5, -4.9, -2.4], "r²SCAN+rVV10": [-10.4, -6.5, -3.7], "optB88-vdW": [-10.2, -6.3, -3.6], "RPBE": [-12.0, -7.8, -4.9], "range": [3.5, 2.9, 2.5], "range_without_RPBE": [1.9, 1.6, 1.3]}}, "from_the_gas": {"about": "Of an ideal gas that is trapped at every collision, and then either leaves or takes this step, on 15 sites a nm².", "collisions_per_site_and_s_at_10_Pa": [10000.0, 9300.0, 8600.0], "log10_chance_per_collision": {"rev-vdW-DF2": [-8.9, -7.8, -7.1], "r²SCAN+rVV10": [-8.8, -7.7, -7.0], "optB88-vdW": [-9.0, -7.9, -7.1], "RPBE": [-18.8, -16.0, -14.0], "range": [10.0, 8.3, 7.0], "range_without_RPBE": [0.2, 0.2, 0.1]}}}, "in_rev-vdW-DF2": {"apart": {"Si2H6*": "no bond to the slab", "SiH3*": "Si to 1 Si"}, "along_the_path": {"before": {"eV_against_the_top_on_the_structures_mesh": -0.91, "parting_Si1–Si5_Å": 2.35, "bonded": "no bond to the slab"}, "top": {"eV_against_the_top_on_the_structures_mesh": 0.0, "parting_Si1–Si5_Å": 2.62, "bonded": "Si to 1 Si (×2)"}, "after": {"eV_against_the_top_on_the_structures_mesh": -1.44, "parting_Si1–Si5_Å": 4.2, "bonded": "Si to 1 Si (×2)"}}, "at_the_top": {"bonds_to_the_slab_Å": {"Si1–Si(l)": [2.66], "Si5–Si(l)": [2.74]}, "own_bonds_Å": {"Si1–H2": 1.51, "Si1–H3": 1.51, "Si1–H4": 1.5, "Si1–Si5": 2.62, "Si5–H6": 1.49, "Si5–H7": 1.5, "Si5–H8": 1.49}, "bader_charge_e": 0.05, "bader_charges_e": {"Si1": 1.75, "H2": -0.62, "H3": -0.62, "H4": -0.64, "Si5": 2.05, "H6": -0.61, "H7": -0.62, "H8": -0.63}, "work_function_eV": {"the_layer_alone": 4.68, "with_it": 4.58}, "wavenumbers_cm-1": "305i 62 92 125 132 148 184 223 357 412 511 598 688 726 813 851 862 920 2036 2052 2067 2108 2128 2158", "structure_Å": "Si1 0.00 0.00 4.06; H2 0.49 -0.62 5.34; H3 -1.38 -0.59 3.91; H4 -0.22 1.47 4.23; Si5 2.47 0.28 3.23; H6 2.96 0.96 4.46; H7 2.77 -1.18 3.13; H8 2.01 1.21 2.15; Si(l) 0.01 -0.85 1.54; Si(l) 4.76 0.68 1.76"}}, "notes": ["Si2H6* is bound differently on the clean face (Si to 2 Nb and 1 Si; H to 1 Nb (×2)), so the two faces' values are of unlike states.", "Si2H6* is taken as it lands from the gas, with no full bond from its Si to the slab. A form with one may be much lower, and may be the one in which it lands on another face.", "On the clean face, the saddle's mode hardly changes the reacting Si–Si distance, so it's mainly another motion, such as a turn, a slide or an approach to the slab.", "In RPBE the reactant lies above the free molecule at this structure, so barriers and rates from that state mean little there."], "doubts": ["Some of these results are doubtful; see the notes after them."], "notes_on_the_results": {"doubts": ["In rev-vdW-DF2 2 of 4 starts of Si2H6* on the clean face didn't stay as they were. The lowest of those became SiH3SiH2* + H*, 0.05 eV above the given state, which may be short-lived.", "On PET-MAD 15 of 40 starts of Si2H6* on the clean face broke up, so it may split as it lands. Its state is only the lowest that stayed whole."]}, "run_times": ["a search for a fragment's layers with the learned potential PET-MAD (120 atoms): 4,608 s on 16 vCPUs (AMD EPYC).", "anneals by molecular dynamics, and relaxations with a learned potential, and not DFT (108 atoms): 109 s on one shared H100.", "relaxations with a learned potential, and not DFT (108 atoms): 1 s on one shared H100.", "rev-vdW-DF2 relaxation of a slab in our DFT code, 5 runs (108 atoms): 69 to 106 s each on 16 vCPUs (AMD EPYC).", "rev-vdW-DF2 single point on a slab in our DFT code, with a search for lower electronic states, 4 runs (108 to 116 atoms): 25 to 788 s each on 16 vCPUs (AMD EPYC, Intel Xeon).", "a search for a fragment's poses with the learned potential PET-MAD (116 atoms): 255 s on 16 vCPUs (AMD EPYC).", "a search for a step's saddles with the learned potential PET-MAD (116 atoms): 1,729 s on 16 vCPUs (Intel Xeon).", "rev-vdW-DF2 search for a saddle and its ends in our DFT code, with the learned potential PET-MAD choosing the steps (116 atoms): 2,153 s on 16 vCPUs (Intel Xeon).", "r²SCAN+rVV10 single point on a slab in our DFT code, with a search for lower electronic states, 2 runs (108 to 116 atoms): 124 to 526 s each on 16 vCPUs (AMD EPYC, Intel Xeon).", "optB88-vdW single point on a slab in our DFT code, with a search for lower electronic states, 2 runs (108 to 116 atoms): 67 to 140 s each on 16 vCPUs (AMD EPYC, Intel Xeon).", "RPBE single point on a slab in our DFT code, with a search for lower electronic states, 2 runs (108 to 116 atoms): 63 to 109 s each on 16 vCPUs (Intel Xeon).", "rev-vdW-DF2 force constants of an adsorbate by finite differences in our DFT code, 2 runs (116 atoms): 337 to 582 s each on 16 vCPUs (AMD EPYC, Intel Xeon)."]}